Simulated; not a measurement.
{"formula": "Na3PuBr6", "space_group": "R3", "property": "effective masses", "method": {"name": "r²SCAN+rVV10 without spin–orbit coupling or phonons, as the bare bands' conductivity masses, averaged over each edge's carriers at 300 K", "program": "The DFT code and BoltzTraP2 26.3.1"}, "notes": ["A carrier's mass is the harmonic mean over directions.", "The distance to the next band is the least at one k-point, among the states within 0.1 eV of the edge.", "The masses are averaged over magnetic domains.", "A density-of-states mass is that of one band with both spins which would hold as many carriers.", "The moments are held in their order, which a real crystal may have lost at 300 K. Another order, even of nearly the same energy, can halve or double a heavy mass.", "Values are capped at 50 mₑ. A heavier mass is only rough, and the interpolation's noise can make it far too light.", "In reality an actinide's 5f bands are much changed by spin–orbit coupling and by correlation, which are left out, so the figures for any edge that is made of them are only a rough guide.", "Coordinates of k are in the reciprocal axes of the conventional cell.", "The remaining notes are on the crystal's structure and ground state.", "A partly filled 5f shell has several states in r²SCAN, and a calculation can end in one that is up to 0.1 eV per atom above the lowest, with another gap and another ranking of the magnetic orders.", "r²SCAN puts the filled 5f levels of plutonium too high and the empty ones too low, so the real gap may be much wider than r²SCAN's, as it was by 1.5 to 2 eV in our tests of three dioxides.", "With spin–orbit coupling a gap in r²SCAN+rVV10 is usually too narrow, so it needn't be nearer the real one than the gap without.", "r²SCAN+rVV10 can choose the wrong magnetic order, or give one to a crystal that really has none."], "caution": "Some of these results are doubtful; see the notes after them.", "structure": {"cell": {"a": 7.309, "c": 19.954}, "sites": [["Na", "3a", 0, 0, 0], ["Na", "3a", 0, 0, 0.1939], ["Na", "3a", 0, 0, 0.4942], ["Pu", "3a", 0, 0, 0.6873], ["Br", "9b", 0.0271, 0.3465, 0.7629], ["Br", "9b", 0.0253, 0.6643, 0.2627]], "relaxed_in": "r²SCAN+rVV10", "starting_structure": "a calculated one from the Alexandria database"}, "values": {"electron_mass_mₑ": "over 50", "electron_masses_by_direction_mₑ": {"in the ab plane": "over 50", "along c": "over 50"}, "electron_density_of_states_mass_mₑ": 20, "effective_density_of_conduction_states_at_300_K_per_cm3": 2.3e+21, "conduction_bottom_at": "zone-boundary point k = (0.5, 0, 0.5)", "distance_to_the_next_conduction_band_of_its_spin_eV": 0.0, "distance_to_the_conduction_bottom_of_the_other_spin_eV": 1.68, "hole_mass_mₑ": "over 50", "hole_masses_by_direction_mₑ": {"in the ab plane": "over 50", "along c": "over 50"}, "hole_density_of_states_mass_mₑ": 23, "effective_density_of_valence_states_at_300_K_per_cm3": 2.7e+21, "valence_top_at": "zone-boundary point k = (0.5, 0, 0.5)", "distance_to_the_next_valence_band_of_its_spin_eV": 0.21, "distance_to_the_valence_top_of_the_other_spin_eV": 1.82}, "ground_state": {"method": "r²SCAN+rVV10", "program": "dft", "energy_above_hull_meV_per_atom": 24, "magnetic_order": "ferromagnetic", "kind_of_order_is_decided_in_this_method": false}, "notes_on_the_results": {"notes": ["Electrons, whose edge lies at the zone-boundary point k = (0.5, 0, 0.5): 100 mₑ in the ab plane and 54 along c, with a harmonic mean of 78. Their density-of-states mass, that of one band with both spins which would hold as many carriers as all their valleys do, is 20.3 mₑ. At the edge's own wavevector, the next band of its spin lies 0.03 eV higher. Among the states within 0.1 eV of the edge, that vertical distance falls to zero. The other spin's edge lies about 1.68 eV higher.", "Holes, whose edge lies at the zone-boundary point k = (0.5, 0, 0.5): 3600 mₑ in the ab plane and 32000 along c, with a harmonic mean of 5100. Their density-of-states mass, that of one band with both spins which would hold as many carriers as all their valleys do, is 22.8 mₑ. At the edge's own wavevector, the next band of its spin lies 0.22 eV lower. Among the states within 0.1 eV of the edge, that vertical distance falls to about 0.21 eV. The other spin's edge lies about 1.82 eV lower.", "HSE06 puts the valence top at Γ, so the holes' masses may differ from these.", "The gap of these bands, 1.11 eV, is well under HSE06's, 3.48, so their edges may be other states than the real ones, or have other shapes.", "The remaining notes are on the crystal's structure and ground state.", "The ground state's moments on plutonium are the spins alone, without the orbital moments that spin–orbit coupling brings. The real moments on plutonium, and their order, may be quite different, or they may vanish.", "The magnetic order is undecided, since the lowest states are too close to rank with confidence.", "A distortion to a lower symmetry shifts atoms by up to 0.02 Å, which is averaged out in the structure that is given."], "on_the_method": {"known_error": "We have no test on magnets or on bands as narrow as its electrons' and holes', whose masses depend strongly on the functional, and whose real carriers often hop as small polarons."}}, "run_times": {"this_property": ["r²SCAN+rVV10 single point with band energies, 4 runs (10 atoms, 5×5×5 k-mesh, spin-polarised): from 6.5 min (bands at 39 k-points) to 8.5 min (bands at 320 k-points) on 16 vCPUs (Intel Xeon), summing to 30 min.", "BoltzTraP2, band interpolation and Boltzmann transport (10 atoms, 5 bands, 113 irreducible k-points): 4 s on 4 vCPUs (Intel Xeon).", "Together these used 8.1 vCPU-hours."]}}